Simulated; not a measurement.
{"formula": "SrZrF6", "space_group": "Cmme", "property": "point defect", "of": {"defect": "interstitial F"}, "method": {"name": "r²SCAN supercell at one k-point, searched from several starting structures in PBEsol, relaxed in VASP, given its energies by single points in our DFT code, corrected for its size, and set against HSE06's band edges", "program": "VASP 6.6.1 for the supercells' structures, with our DFT code for their energies, our DFT code for the band edges and the permittivity, and pydefect 0.10.1 for the correction", "known_error": "This sort of defect wasn't checked systematically, but donors' levels deeper than 0.1 eV were 0.4 eV from measured ones on average, and anion vacancies' 0.6 eV; formation energies were 0.5 eV off for Schottky and Frenkel pairs, nearly all in halides, and a like calculation of neutral oxygen vacancies was 0.8 eV off. All those tests but the oxygen vacancies' had VASP's energies for the supercells, and not our DFT code's. The cells weren't relaxed again in our DFT code, which would usually change the energies only slightly. A capture's relaxation and emission peak are more sensitive to that."}, "notes": ["Charges from +1 to −1 were calculated, in a supercell of 96 atoms whose images lie 10.7 Å apart. There, at one mean-value k-point, away from Γ, VASP relaxed nine defect structures with PBEsol, and then, with r²SCAN, the best at each charge that the defect held. A relaxation stops, often at its first step in the second functional, once it is predicted to gain under 4 meV more in the first or 8 meV in the second, and that gain is counted. One that runs out of steps may have up to 50 meV left. The size correction (after Kumagai and Oba) uses a static permittivity of 8.4 to 14.4 by axis.", "The remaining notes are on the crystal's structure and ground state.", "The gap of a halide in r²SCAN is typically 25 to 35% too narrow, by our tests."], "caution": "Some of these results are doubtful; see the notes after them.", "structure": {"cell": {"a": 7.55, "b": 10.946, "c": 5.332}, "sites": [["Sr", "4g", 0, 0.25, 0.4531], ["Zr", "4a", 0.25, 0, 0], ["F", "8m", 0, 0.0764, 0.1543], ["F", "16o", 0.1888, 0.1281, 0.7385]], "relaxed_in": "r²SCAN", "starting_structure": "a calculated one from the Materials Project"}, "values": {"host_band_gap_eV": 8.72, "stable_charges": [1, 0, -1], "transition_levels": [{"charges": "+1/0", "above_valence_band_eV": 0.94, "below_conduction_band_eV": 7.78}, {"charges": "0/-1", "above_valence_band_eV": 2.92, "below_conduction_band_eV": 5.8}], "formation_energy_with_fermi_level_at_valence_band_top_eV": {"+1": 0.95, "0": 1.88, "-1": 4.8}, "formation_energy_with_fermi_level_in_mid_gap_eV": 0.44, "growth_for_these_energies": {"favours_the_defect": "most", "chemical_potentials_from_elements_at_0_K_eV": {"F": -1.09}, "in_equilibrium_with": ["F₂ gas at 1000 K and 1 bar"]}, "opposite_growth": {"chemical_potentials_from_elements_at_0_K_eV": {"F": -5.1}, "in_equilibrium_with": ["elemental Zr", "solid Sr₅Zr₃F₂₂ from the Materials Project"], "adds_to_formation_energy_eV": 4.01}, "unpaired_electrons": {"+1": 0, "0": 1, "-1": 0}, "capture_of_a_carrier": {"charge_before": 0, "captures": "electron", "zero_phonon_line_eV": 5.8, "relaxation_energy_eV": 2.16, "mean_phonon_energy_meV": 42, "huang_rhys_factor": 52.1, "classical_barrier_to_nonradiative_capture_eV": 1.53, "emission_peak_if_radiative_eV": 3.64, "emission_width_at_300_K_eV": 0.87}}, "ground_state": {"method": "r²SCAN", "program": "our DFT code", "energy_above_hull_meV_per_atom": 0, "magnetic_order": "none"}, "notes_on_the_results": {"notes": ["Aligned by the mean electrostatic potential, HSE06's valence-band top lies 1.05 eV below r²SCAN's, and its conduction-band bottom 0.50 eV above r²SCAN's, whose gap is 7.17 eV with the supercell's settings. Unless it is said below, a deep level stays put while those edges move, so its depth changes by that edge's shift.", "The formation energies and levels are from single points in our DFT code with r²SCAN, at the same k-point, on the structures that VASP relaxed: the perfect cell's and the defect's at charges of +1, 0 and −1. The elements' energies are our DFT code's too, as the chemical potentials are. The structures, the spins, the orbitals that decide which states count and the relaxation that follows a capture are VASP's. So are r²SCAN's own gap and band edges above, and the energy by which the perfect crystal traps a carrier, which therefore compares only roughly with the energies here.", "At a charge of −1, it has 2 Sr at 2.33 to 2.47 Å and 6 F at 2.49 to 2.60 Å. At a charge of 0, with one unpaired electron and 69% of the atoms' spin on one F, it has 6 F at 2.14 to 2.55 Å and 1 Sr at 2.42 Å. At a charge of +1, it has 2 F at 1.73 to 1.93 Å, and one F atom has moved 1.0 Å away from it.", "From its element at 0 K, whatever else that would form, it costs 1.09 eV less.", "At a charge of 0 the defect can capture an electron from the conduction-band bottom, which frees 5.80 eV. The atoms then move, by 4.8 amu^½ Å in mass-weighted distance, and give 2.16 eV to phonons, so the emission peaks at 3.64 eV. Of that relaxation, 0.61 eV is the correction for the cell's size, mostly for the ions' polarisation beyond it. The motion and its forces are only those within the cell. By the forces that set off that motion, the phonons' mean energy is 42 meV, and so the Huang–Rhys factor is 52. That makes the band 0.71 eV wide at half its height in the cold, and 0.87 eV at 300 K. The two states' parabolas cross 1.5 eV up, which is the classical barrier to capture without light. Any error in HSE06's gap passes into these energies. Stiff modes rule the phonons' mean energy, so the Huang–Rhys factor is a lower bound. The electron is taken from its band's edge, though by this method it first traps itself in this crystal, by 1.41 eV, which would lower the zero-phonon line by as much. In our tests in GaN, this method's emission peaks were 0.15 to 0.9 eV too low.", "F₂ is taken as no richer than at 1000 K and 1 bar, and all else is at 0 K. With the Fermi level less than 3.92 eV below the conduction-band bottom its energy is below zero, so it would form until it had pushed the Fermi level back.", "The level (+1/0) lies inside r²SCAN's own valence band, and would leave the gap if it moved with that edge to HSE06's. By this method, the last hole at a charge of +1 is bound hardly more deeply, if at all, than one that traps itself in the perfect crystal, which gains 1.87 eV with its self-interaction avoided. So it may belong or pass to the host, and that charge may not be stable. Each charge's spin was chosen at a k-point that splits degenerate levels, and in PBEsol unless another came close there, so a higher one may be the true one. Only its likeliest places were calculated, so a lower one may have been missed. Only the nearest neighbours are listed, so longer bonds may be left out. HSE06 often makes so wide a gap too narrow, by a few tenths of an eV or, in the widest, by over 2 eV, so levels may lie further from one edge or both than is given, and one just inside the true gap may be missed. The edges' error also passes into the formation energies of charged states, and of those with a shallow or localised carrier."]}, "run_times": {"this_property": ["Our DFT code, r²SCAN single point (16 atoms, 54 k-points): 13 s on 4 vCPUs (Intel Xeon).", "Our DFT code, HSE06 single point with band energies (16 atoms, 36 k-points, bands at 1 k-point): 53 s on 16 vCPUs (Intel Xeon).", "Our DFT code, r²SCAN single point with band energies (16 atoms, 90 k-points, bands at 4 k-points): 15 s on 4 vCPUs (Intel Xeon).", "Our DFT code, r²SCAN DFPT Γ-point phonons, permittivity and Born charges with their ground state (16 atoms, 54 k-points, further k-points of its own for the field's response): 24 s on 16 vCPUs (AMD EPYC).", "pydefect, finite-size charge corrections, 11 runs: 2 to 3 s each on 4 vCPUs, summing to 27 s.", "Our DFT code, r²SCAN single point, 4 runs (1 k-point): from 28 s (97 atoms, charged cell) to 71 s (97 atoms, spin-polarised) on 4 vCPUs (Intel Xeon), summing to 2.8 min.", "Its runs, timed or not, include those on the perfect crystal, and any on an element, but not those behind its hull of competing phases."]}}